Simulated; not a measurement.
{"formula": "Nb2FeB2", "space_group": "Cmmm", "property": "plasma frequency and Fermi velocity", "method": {"name": "r²SCAN", "program": "The DFT code and BoltzTraP2 26.3.1", "known_error": "In our tests on 28 metals, its plasma frequencies missed the measured ones by 13% in the median and were mostly too high, most of all in the magnets Fe and FeSn, at 1.7 and 2.6 times the measured."}, "notes": ["BoltzTraP2 interpolated the bands from 1454 irreducible k-points. The sums over the Fermi surface are at 300 K, without spin–orbit coupling. The plasma frequency is Drude's, unscreened. All electrons are taken to have one mean free path λ, which isn't calculated. Correlations that make electrons heavier are left out.", "These are the figures of the magnetic order that is given, and can change much with that order.", "The remaining notes are on the crystal's structure and ground state.", "r²SCAN puts the magnetic metals Cr, Fe and Co too low in energy beside many of their compounds, so one that has been made can seem unstable, most of all where that element is among its competing phases.", "r²SCAN can give a metal moments that are too large, or that the real one lacks, and can choose the wrong order."], "caution": "The crystal's structure or ground state is in some doubt; see the notes after the results.", "values": {"plasma_frequency_eV": 3.28, "rms_fermi_velocity_1e5_m_per_s": 3.8, "resistivity_times_mean_free_path_1e-16_ohm_m2": 20.4, "lowest_plasma_frequency_eV": 2.94, "highest_plasma_frequency_eV": 3.49, "resistivity_times_mean_free_path_along_best_axis_1e-16_ohm_m2": 17.2, "resistivity_times_mean_free_path_along_worst_axis_1e-16_ohm_m2": 25.7, "spin_polarisation_of_current_percent": -10}, "structure": {"cell": {"a": 3.093, "b": 11.428, "c": 3.262}, "sites": [["Nb", "4i", 0, 0.1356, 0], ["Fe", "2c", 0.5, 0, 0.5], ["B", "4j", 0, 0.2915, 0.5]], "relaxed_in": "r²SCAN", "starting_structure": "a calculated one from the Open Quantum Materials Database"}, "ground_state": {"method": "r²SCAN", "program": "dft", "energy_above_hull_meV_per_atom": 54, "magnetic_order": "ferromagnetic"}, "notes_on_the_results": {"notes": ["The plasma frequency is 3.49 eV along a, 3.40 along c and 2.94 along b, with a root mean square of 3.28.", "The resistivity times λ is 17.2 × 10⁻¹⁶ Ω m² along a, 20.1 along c and 25.7 along b, with a harmonic mean of 20.4.", "The mean plasma frequency is 2.21 eV for the majority spin and 2.43 eV for the minority spin, which add in squares. In these sums the two spins have 0.15 and 0.18 states per eV and atom, with root-mean-square velocities of 3.75 and 3.84 × 10⁵ m/s. With one relaxation time, the current's spin polarisation is 10%, in favour of the minority spin.", "The remaining notes are on the crystal's structure and ground state.", "Another structure of this formula, one from the Materials Project in space group P4/mbm, lies 36 meV per atom below the crystal."]}, "run_times": {"this_property": ["r²SCAN single point with band energies, 6 runs (5 atoms, 1,920 k-points, spin-polarised): from 11 s (bands at 216 k-points) to 22 s (bands at 320 k-points) on 16 vCPUs (Intel Xeon), summing to 1.7 min.", "BoltzTraP2, band interpolation and Boltzmann transport, 3 runs (5 atoms, 10 bands): from 13 s (216 irreducible k-points) to 21 s (1,454 irreducible k-points) on 4 vCPUs (AMD EPYC), summing to 47 s.", "Together these used 30 vCPU-minutes."]}}